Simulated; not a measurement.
{"series": "Ir(cyclo[C(CHCH3)CHCHCHCH])(cod)* (cod is 1,5-cyclooctadiene, C8H12), on the clean faces of conductors", "what_changes": "the face", "about": "These values are gathered from the members' own records, and the series may have further members that aren't given here. A pair of members is compared in the methods that have both. The methods disagree on it if two put it in opposite orders, each by more than any stated margin, and it's otherwise too close to tell if one is within that margin. Signs are counted likewise. A percentage is null where the mean size is within the margin. Agreement between methods doesn't show that they're right.", "quantities": [{"quantity": "the energy of Ir(solid) + 15 CH4(g) → Ir(cyclo[C(CHCH3)CHCHCHCH])(cod)* + 20 H2(g), in eV", "methods_and_checks": ["Plane-wave PAW DFT. rev-vdW-DF2 made the structures and vibrations, from starts that learned potentials proposed, and r²SCAN+rVV10, optB88-vdW and RPBE are single points on those structures. optB88-vdW is close kin to rev-vdW-DF2, so their agreement shows little, and RPBE has no dispersion, so it binds large fragments too weakly. A star marks what is adsorbed. Each fragment is alone in its cell on a clean face, where a film that grows is crowded and rough. Energies are electronic, with no zero-point energy unless they say so. Against 9 binding energies of H, O and small molecules on Ru, Rh and Ir, derived from measurements, the mean absolute error was 0.33 eV (29% of the mean size) in rev-vdW-DF2, 0.49 (43%) in r²SCAN+rVV10, 0.33 (29%) in optB88-vdW and 0.29 (25%) in RPBE. In rev-vdW-DF2, all of them were too strong. RPBE's error is mostly that of NH₃ and two alkanes, which it binds too weakly or not at all. In rev-vdW-DF2, 7 differences between them of over 0.2 eV (0.61 on average) were 25% off, and 100% had the right sign. So rev-vdW-DF2 missed our pass mark (0.2 eV and 25%, with differences under 50% off and 85% right in sign). Trends between faces are barely tested. No measured case had a halogen, a precursor or a large ligand, or was on Mo or a compound. In all 26 whole reactions that were checked against tabulated enthalpies (of metal halides, carbonyls and RuO₄), all four methods put the way from the gaseous precursor to the film too far uphill, by a mean 1.6 to 1.9 eV a molecule (47% to 57% of the mean size). Their spread doesn't show this error, and how it's shared among the steps is unknown."], "members": [{"member": "Ir(111)", "note": "It has a ring that lies on the slab, and holds its Ir by only one carbon, so it's well on the way to splitting.", "rev-vdW-DF2": 11.64, "r²SCAN+rVV10": 12.89, "optB88-vdW": 11.68, "RPBE": 17.09}, {"member": "Ir(211)", "note": "It has a ring that lies on the slab, and holds its Ir by only one carbon, so it's well on the way to splitting.", "rev-vdW-DF2": 10.7, "r²SCAN+rVV10": 11.87, "optB88-vdW": 10.81, "RPBE": 16.31}, {"member": "IrAl(110)", "note": "It has a ring that lies on the slab, and holds its Ir by only one carbon, so it's well on the way to splitting.", "rev-vdW-DF2": 13.6, "r²SCAN+rVV10": 15.12, "optB88-vdW": 13.64, "RPBE": 18.6}, {"member": "IrSi(011)", "note": "In DFT 1 of its 4 starts didn't stay whole, and the lowest of those became Ir(cod)* + cyclo[C(CHCH3)CHCHCHCH]*, so this minimum may be a high and short-lived one, whose energy is no guide to how strongly the face binds it.", "rev-vdW-DF2": 13.25, "r²SCAN+rVV10": 14.61, "optB88-vdW": 13.27, "RPBE": 18.14}], "agreement": {"margin": 0.05, "all methods but RPBE": {"on_each_member's_sign": {"agree": 4, "disagree": 0}, "on_each_pair's_order": {"agree": 6, "disagree": 0}}, "all methods": {"on_each_member's_sign": {"agree": 4, "disagree": 0}, "on_each_pair's_order": {"agree": 6, "disagree": 0}}, "r²SCAN+rVV10 against rev-vdW-DF2": {"on_each_member's_sign": {"agree": 4, "disagree": 0}, "on_each_pair's_order": {"agree": 6, "disagree": 0}, "mean_difference": 1.32, "mean_absolute_difference_as_percent_of_the_mean_size": 10.8, "mean_absolute_difference_in_changes_between_members_as_percent_of_their_mean_size": 11.3}, "optB88-vdW against rev-vdW-DF2": {"on_each_member's_sign": {"agree": 4, "disagree": 0}, "on_each_pair's_order": {"agree": 6, "disagree": 0}, "mean_difference": 0.0525, "mean_absolute_difference_as_percent_of_the_mean_size": 0.4, "mean_absolute_difference_in_changes_between_members_as_percent_of_their_mean_size": 2.6}, "RPBE against rev-vdW-DF2": {"on_each_member's_sign": {"agree": 4, "disagree": 0}, "on_each_pair's_order": {"agree": 6, "disagree": 0}, "mean_difference": 5.24, "mean_absolute_difference_as_percent_of_the_mean_size": 42.6, "mean_absolute_difference_in_changes_between_members_as_percent_of_their_mean_size": 25.3}}}]}